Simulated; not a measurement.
{"formula": "Cd2GeSiAs4", "space_group": "I-4", "property": "surface energy and band edges", "of": {"face": "(0 0 1)", "terminations": ["half a plane of As, with CdSi at 1.35 Å beneath it as cut", "half a plane of As, with CdGe at 1.41 Å beneath it as cut"]}, "method": {"name": "r²SCAN+rVV10 on a slab, with HSE06 for the band edges that are marked so", "program": "dft", "known_error": "In our tests on ten faces, ionisation energies were on average 0.4 eV off in HSE06 and 0.8 in r²SCAN, and up to 1.1 and 1.7 too low (MgO), and seven faces' affinities 0.3 and 0.4 eV off on average, and up to 0.9 and 1.2; the surface energy is untested."}, "notes": ["The cut leaves half of one plane on each side, and a face that ends in a whole plane can have very different values.", "The cut breaks 5.7 Cd–As (2.63 to 2.64 Å), 2.8 Ge–As (2.44 Å) and 2.8 Si–As (2.36 Å) bonds per nm², for the two new faces together.", "The slab's two sides differ, so its energy and stress are their means, and any pair of numbers is in the order of the terminations.", "The slab is bare and stoichiometric. A learned potential (PET-OMat) chose its cut and starting positions, from which r²SCAN+rVV10 relaxed it, with its middle held. A reconstruction may have been missed."], "caution": "Some of these results are doubtful; see the notes after them.", "structure": {"cell": {"a": 5.927, "c": 11.061}, "sites": [["Cd", "2a", 0, 0, 0], ["Cd", "2c", 0, 0.5, 0.25], ["Ge", "2b", 0, 0, 0.5], ["Si", "2d", 0, 0.5, 0.75], ["As", "8g", 0.2158, 0.2557, 0.6278]], "relaxed_in": "r²SCAN+rVV10", "starting_structure": "a calculated one from the Open Quantum Materials Database", "slab": {"atoms": 64, "thickness_A": 22.1, "surface_cell": {"a": 5.93, "b": 11.85, "gamma": 90.0}}}, "values": {"mean_surface_energy_J_per_m2": 0.92, "ionisation_energy_eV": [5.28, 5.18], "electron_affinity_eV": [4.63, 4.53], "ionisation_energy_hse06_eV": [5.44, 5.33], "electron_affinity_hse06_eV": [4.43, 4.31], "mean_tensile_surface_stress_averaged_over_directions_N_per_m": 1.2, "outer_atoms_move_out_from_slab_middle_A": [{"As": 0.17}, {"As": 0.16}]}, "ground_state": {"method": "r²SCAN+rVV10", "program": "dft", "energy_above_hull_meV_per_atom": 0, "magnetic_order": "none"}, "notes_on_the_results": {"notes": ["Relaxing forms new As–As bonds of 2.50 Å.", "It moves Si atoms by up to 1.2 Å, so the values are of a face that has rearranged, and may no longer end as it was cut.", "Another cut of this face gives 0.97 J/m², as the mean of its two sides.", "Another cut of this face, which the learned potential puts about as low or lower, wasn't calculated to the end or failed a check.", "The remaining notes are on the crystal's structure and ground state.", "At its size, the gap in r²SCAN+rVV10 is typically 20 to 40% too narrow, by our tests, and can be under half the real one."]}, "run_times": {"this_property": ["The learned potential PET-OMat, first guess at the structure, which DFT may not use (8 atoms): 14 s on 4 vCPUs (AMD EPYC).", "The learned potential PET-OMat, screening and relaxations of candidate slabs, 4 runs (at most 128 atoms): from 63 s (1 face) to 5.9 min (14 faces) on 16 vCPUs (AMD EPYC), summing to 9.6 min.", "r²SCAN+rVV10 single point, 31 runs: from 19 s (16 atoms, 105 k-points) to 5.2 min (96 atoms, 25 k-points, cell with vacuum) on 16 vCPUs, summing to 44 min.", "r²SCAN+rVV10 single point, 3 runs (8 atoms): from 23 s (225 k-points) to 34 s (175 k-points) on 4 vCPUs (AMD EPYC), summing to 88 s.", "r²SCAN+rVV10 relaxation in a fixed cell, 6 runs (cell with vacuum): from 52 s (24 atoms, 16 k-points, 7 steps) to 2.5 min (64 atoms, 8 k-points, 7 steps) on 16 vCPUs (AMD EPYC), summing to 10 min.", "r²SCAN+rVV10 single point with band energies, 3 runs (cell with vacuum): from 1.7 min (40 atoms, 25 k-points, bands at 20 k-points) to 6.7 min (64 atoms, 15 k-points, bands at 22 k-points) on 16 vCPUs (AMD EPYC), summing to 13 min.", "r²SCAN+rVV10 single point with band energies, 2 runs (8 atoms, bands at 1 k-point): 11 s (75 k-points) and 12 s (5×5×5 k-mesh) on 4 vCPUs (AMD EPYC).", "HSE06 single point with band energies (8 atoms, 75 k-points, bands at 2 k-points): 38 s on 16 vCPUs (AMD EPYC).", "HSE06 single point (24 atoms, 9 k-points, cell with vacuum): 7.2 min on 16 vCPUs (AMD EPYC).", "HSE06 single point, 2 runs (48 atoms, 6 k-points, cell with vacuum): 26 to 28 min each on 32 vCPUs (AMD EPYC).", "Together these used 51 vCPU-hours.", "These runs were for 8 cuts of its faces together."]}}